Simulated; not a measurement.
{"formula": "LaYCo", "space_group": "Cm", "property": "orbital make-up of the electronic states", "method": {"name": "r²SCAN, with Löwdin's projections of the states", "program": "our DFT code", "known_error": "In our tests on 61 crystals, our DFT code and VASP agreed within 0.05 eV on a centre and 1 point on a share nine times in ten, but another choice of orbitals often changes a share by 10 to 60% of itself, and typically moves a centre by 0.1 eV, or by 0.3 for an early metal's d and 0.7 for a metal's p."}, "notes": ["Our DFT code projects the states on free atoms' orbitals, made orthogonal by Löwdin's method, and our own script averages over energy, so counts and shares are approximate.", "A shell's centre is the mean energy of the middle 80% of its filled states, over all its element's atoms, and its marks are the means around their 10% and 90% points. Its count includes its share of the bonds, so a formally empty shell has one too.", "Energies are from the Fermi level, and states are counted down to −12 eV, or −17 for La 5d and Y 4d. A shell may have gaps between its marks, so its centre is a mean and needn't be a level. Weight in a distant band can pull a mark far out, and the centre too.", "Densities of states are of both spins, and are converged to about 5%, except beside narrow peaks and in dips. Those at the Fermi level are averaged over about 0.1 eV, so beside a steep edge they take in its tail.", "The rest of the states lies in shells that aren't named, such as most elements' outer s, or in no orbital, as between the atoms. Most metals' empty p shells aren't projected on, so their neighbours' counts and shares take in part of that weight.", "The d shells of La and Y are wide enough to take in part of the neighbours' states, so their weight in the filled states and at the Fermi level can be too high.", "The f shell of La is empty in the free atom, so its count is mixed in from other states, and its weight in the filled states and at the Fermi level depends much on the projection.", "The remaining notes are on the crystal's structure and ground state.", "r²SCAN puts the magnetic metals Cr, Fe and Co too low in energy beside many of their compounds, so one that has been made can seem unstable, most of all where that element is among its competing phases.", "r²SCAN can give a metal moments that are too large, or that the real one lacks, and can choose the wrong order."], "structure": {"cell": {"a": 13.181, "b": 3.605, "c": 8.349, "beta": 125.81}, "sites": [["La", "2a", 0, 0, 0], ["La", "2a", 0.4206, 0, 0.341], ["Y", "2a", 0.1717, 0, 0.8084], ["Y", "2a", 0.7565, 0, 0.484], ["Co", "2a", 0.4672, 0, 0.6955], ["Co", "2a", 0.7034, 0, 0.1016]], "relaxed_in": "r²SCAN", "starting_structure": "a calculated one from the Alexandria database"}, "values": {"filled_shells": {"La 5d": {"electrons_per_atom": 2.5, "centre_eV": -1.6, "lower_mark_eV": -3.0, "upper_mark_eV": -0.4}, "La 4f": {"electrons_per_atom": 0.2, "centre_eV": -1.22, "lower_mark_eV": -2.5, "upper_mark_eV": -0.2}, "Y 4d": {"electrons_per_atom": 2.0, "centre_eV": -1.41, "lower_mark_eV": -3.0, "upper_mark_eV": -0.3}, "Co 3d": {"electrons_per_atom": 7.8, "centre_eV": -1.84, "lower_mark_eV": -2.8, "upper_mark_eV": -0.9}}, "states_at_the_fermi_level_per_eV_per_atom": 0.76, "mean_states_per_eV_per_atom_in_ranges_from_the_fermi_level": {"−1.5 to 0 eV": 1.28, "−0.3 to 0 eV": 0.75, "0 to 0.3 eV": 0.82, "0 to 1.5 eV": 1.15}, "shares_at_the_fermi_level_percent": {"Y 4d": 34, "La 5d": 32, "Co 3d": 13, "La 4f": 4, "the rest": 17}, "states_at_the_fermi_level_per_eV_per_atom_of_its_element": {"La 5d": 0.72, "La 4f": 0.092, "Y 4d": 0.77, "Co 3d": 0.3}}, "ground_state": {"method": "r²SCAN", "program": "our DFT code", "energy_above_hull_meV_per_atom": 78, "magnetic_order": "antiferromagnetic"}, "notes_on_the_results": {"notes": ["Within 1.5 eV of the Fermi level the density of states, per eV and atom and averaged over about 0.1 eV, is highest (2.11) at −1.45 eV. It stays above half of that from −2.83 to −0.63 eV, which reaches beyond those 1.5 eV. Within 1.5 eV of the Fermi level it is lowest (0.62) at −0.10 eV.", "The remaining notes are on the crystal's structure and ground state.", "Another structure of this formula, one from Alexandria in space group Immm, lies 7 meV per atom below the crystal."]}, "run_times": {"this_property": ["Our DFT code, r²SCAN single point with density of states (12 atoms, 300 k-points, 1,805-point k-mesh for the density of states, spin-polarised): 11 min on 16 vCPUs (AMD EPYC)."]}}